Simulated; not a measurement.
{"formula": "KLaTiS4", "space_group": "P2_1/m", "property": "refractive index and optical absorption", "method": {"name": "r²SCAN+rVV10 by independent particles, moved to HSE06's gap, without excitons, local fields, phonons or spin–orbit coupling", "program": "dft", "known_error": "In our tests on 54 crystals with direct gaps over 1.2 eV, it missed the refractive index measured below the gap by 3% on average, while Abbe numbers were about a quarter too high, and absorption near the edge was often only half the measured."}, "notes": ["r²SCAN+rVV10 misplaces the f levels of La, so the transitions from or to them are unreliable.", "The onsets share the error of HSE06's gap. In our tests on 150 semiconductors to which it gave 1 to 4 eV, HSE06 missed the measured gap by 0.3 eV on average, and was up to about 1 eV too narrow in ionic ones.", "Coordinates of k are in the reciprocal axes of the conventional cell.", "The remaining notes are on the crystal's structure and ground state.", "The gap in r²SCAN+rVV10 is typically 20 to 30% too narrow, by our tests."], "values": {"refractive_index_at_long_wavelengths": 2.3, "electronic_permittivity": 5.28, "refractive_index_at_589_nm": 2.45, "refractive_index_at_589_nm_by_polarisation": {"nearly perpendicular to the ab plane": 2.36, "along b": 2.45, "at 3° from a": 2.54}, "birefringence_at_long_wavelengths": 0.138, "birefringence_at_589_nm": 0.176, "abbe_number": 11, "onset_of_direct_absorption_at_1_per_μm_eV": 3.25, "onset_above_band_gap_eV": 0.22, "onset_of_direct_absorption_at_10_per_μm_eV": 3.48, "direct_absorption_at_589_nm_per_μm": 0, "efficiency_of_an_ideal_solar_cell_0.5_μm_thick_by_direct_absorption_percent": 2.5}, "structure": {"cell": {"a": 6.846, "b": 6.632, "c": 8.636, "beta": 107.99}, "sites": [["K", "2e", 0.2227, 0.25, 0.4337], ["La", "2e", 0.2706, 0.25, 0.9451], ["Ti", "2e", 0.7177, 0.25, 0.8097], ["S", "2e", 0.9132, 0.25, 0.0706], ["S", "2e", 0.9218, 0.25, 0.6515], ["S", "4f", 0.5055, 0.0077, 0.226]], "relaxed_in": "r²SCAN+rVV10", "starting_structure": "a calculated one from the Alexandria database"}, "ground_state": {"method": "r²SCAN+rVV10", "program": "dft", "energy_above_hull_meV_per_atom": 21, "magnetic_order": "none"}, "notes_on_the_results": {"notes": ["Every transition is moved up by 0.66 eV, which makes the least direct gap 3.10 eV, as in HSE06. The band gap in HSE06 is 3.03 eV, and without phonons nothing is absorbed between the two.", "The transition across r²SCAN+rVV10's least direct gap, at a point near k = (0.29, 0, 0.07), is weak: its Kane energy 2|p|²/m is 0.03 eV, as a mean over polarisations. The first transition at that point whose mean Kane energy is 1 eV or more lies 1.24 eV higher.", "Some polarisation reaches 1 per μm at 3.20 eV, and at 3.52 eV all of them do, a spread of 0.31 eV. The first polarisation lies along b and the last at 32° from c, 90° apart.", "Up to 10 eV, the mean ε₂, smoothed by 0.1 eV, has a peak of 7.4 at 4.4 eV.", "Sunlight (AM1.5G) offers 1.7 mA/cm² above the band gap of 3.03 eV, of which a film 500 nm thick on a mirror, with no reflection at its front, absorbs 1.0 by direct transitions. With only the radiative loss of a perfect absorber with that gap, a film's efficiency would be 2.5%."]}, "run_times": {"this_property": ["HSE06 single point with band energies (14 atoms, 24 k-points, bands at 7 k-points): 19 s on 16 vCPUs (Intel Xeon).", "r²SCAN+rVV10 single point with independent-particle optics (14 atoms, 48 k-points, 158 bands, k·p interpolation between the k-points): 1.9 min on 4 vCPUs (Intel Xeon).", "r²SCAN+rVV10 single point with independent-particle optics (14 atoms, 48 k-points, 1 k-point for the optics, 60 empty bands): 19 s on 4 vCPUs (AMD EPYC).", "Together these used 14 vCPU-minutes."]}}